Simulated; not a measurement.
{"step": "Al(C2H5)2Cl* → Al(C2H5)Cl* + C2H5*", "face": "NiAl(100)", "about": "Part of a network of reactions for the thermal atomic layer deposition of NiAl on itself. The slab was cut from the crystal at rev-vdW-DF2's lattice (a = 2.881 Å), and is 8.6 Å thick, with its lowest 57% of atoms held and Al outermost. In rev-vdW-DF2 its surface energy is 26% above that of the lowest face that was tried, (110), at chemical potentials midway between those of the film's equilibria with its two neighbouring solids. In rev-vdW-DF2's tests of this slab with Cl, CO and an adatom, a finer k-mesh than the energies' moved an energy of adsorption by up to 0.02 eV (1.4%), a wider cell (where the site was the same) by 0.007 eV (0.4%), and more held layers by 0.03 eV (1.9%), where the percentages are of those energies' mean size.", "method": "Plane-wave PAW DFT in our DFT code. rev-vdW-DF2 made the structures and vibrations, from starts that learned potentials proposed, and r²SCAN+rVV10, optB88-vdW and RPBE are single points on those structures. optB88-vdW is close kin to rev-vdW-DF2, so their agreement shows little, and RPBE has no dispersion, so it binds large fragments too weakly. A star marks what is adsorbed. Each fragment is alone in its cell on a clean face, where a film that grows is crowded and rough. Energies are electronic, with no zero-point energy unless they say so. The slab is Al48Ni36, with its lowest 48 atoms held, in a cell of 1.00 nm² by 27.5 Å, with a dipole correction. Its k-mesh is 2×2 shifted for structures and 3×3 shifted for energies, which are extrapolated from a Gaussian smearing of 0.2 eV. Each energy had a search for lower electronic states. rev-vdW-DF2's also tested for a magnet, and the other methods have spin only where it found one. Wavenumbers are with the slab held still, so by the reduced mass the stretch of a bond to one of its atoms is too low, by up to about half where that atom is much the lighter. Reactants and products are each at their lowest found, and apart, from runs that aren't among those timed here. Free molecules and solids were relaxed in rev-vdW-DF2 too, in cells and meshes of their own, and each method has one cutoff for them and the slab. Atoms count as bonded within 1.22 times the sum of their covalent radii plus 0.1 Å, and hollows of different stacking aren't told apart.", "search": "The learned potential PET-MAD began 18 scans and 40 guesses with the bonds half made, and refined the lowest, which it also tried at 24 other places. Another learned potential climbed from 32 copies of the lowest tops. DFT tried 4 of the lowest paths, and a lower one may exist. Moves between sites and conformers are taken to be faster than the step. One calculator jumped between all these structures, which is the likely cause of any warning on its trajectory's energy.", "known_errors": ["Against 15 barriers of small molecules on Ru, Rh, Ir and NiAl, derived from measurements (three are those of functionals that match molecular beams, one of them RPBE), the mean absolute error was 0.41 eV (46% of the mean size) in rev-vdW-DF2, 0.50 (55%) in r²SCAN+rVV10, 0.35 (39%) in optB88-vdW and 0.16 (18%) in RPBE. On average rev-vdW-DF2 put the 7 from the gas 0.56 eV (77%) too low, the 5 splittings on the surface 0.29 eV (31%) too low and the 3 recombinations 0.28 eV (22%) too high. In rev-vdW-DF2, 29 differences between them of over 0.2 eV (0.87 on average) were 58% off, and 86% had the right sign. So rev-vdW-DF2 missed our pass mark (0.2 eV and 25%, with differences under 50% off and 85% right in sign). RPBE met it. Trends between faces are barely tested. No measured case had a halogen, a precursor or a large ligand, or was on Mo or a silicide.", "In all 26 whole reactions that were checked against tabulated enthalpies (of metal halides, carbonyls and RuO₄), all four methods put the way from the gaseous precursor to the film too far uphill, by a mean 1.6 to 1.9 eV a molecule (47% to 57% of the mean size). Their spread doesn't show this error, and how it's shared among the steps is unknown.", "A random 162 steps were searched again on PET-MAD alone, about three times as hard and from another seed. In rev-vdW-DF2 its top was over 0.1 eV lower (about 14% of a typical barrier) in 24, and that much higher in 11. Only 10 of the lower ones were converged saddles that lead to the products, and those were at most 0.5 eV lower.", "As a test of the program alone, VASP made r²SCAN+rVV10 single points on the same structures for 1099 steps of smaller fragments without spin. Its barriers differed from our DFT code's by a mean 0.004 eV (0.6% of their mean size), and by at most 0.03."], "outcome": "The top is a saddle that was converged on DFT's forces, with a negative curvature along its mode. DFT relaxations from its two sides gave the structures before and after it. Those could stop at 0.05 eV/Å, so either may be a shelf and no true minimum.", "top_above_the_reactants_eV": {"r²SCAN+rVV10": 0.2, "optB88-vdW": 0.2}, "top_above_the_free_molecule_eV": {"r²SCAN+rVV10": -2.08, "optB88-vdW": -1.94, "RPBE": -0.79, "signs": "agree"}, "reaction_energy_eV": {"rev-vdW-DF2": -0.53, "r²SCAN+rVV10": -0.48, "optB88-vdW": -0.55, "RPBE": -0.71, "range": "0.23 eV, 41% of their mean size (0.07 eV without RPBE)", "signs": "agree"}, "rates": {"about": "By transition-state theory, at kT/h over the highest in free energy of the top and the two sides, with no tunnelling, diffusion or count of equivalent paths. Where two fragments meet, a constant is per site, and is to be multiplied by both coverages. The adsorbate's atoms vibrate harmonically on a rigid slab, with imaginary modes and those under 50 cm⁻¹ raised to that, which understates the entropy of what is loosely bound.", "°C": [200, 300, 400], "forward": {"rev-vdW-DF2_zero_point_change_to_the_top_eV": -0.02, "rev-vdW-DF2_prefactor_over_the_top_at_300_°C_per_s": "4.7e+12", "log10_rate_constant_per_s": {"rev-vdW-DF2": [11.0, 11.3, 11.5], "r²SCAN+rVV10": [10.7, 11.1, 11.3], "optB88-vdW": [10.7, 11.1, 11.3], "RPBE": [11.0, 11.3, 11.5], "range": [0.3, 0.2, 0.2], "range_without_RPBE": [0.3, 0.2, 0.2]}}, "backward": {"rev-vdW-DF2_zero_point_change_to_the_top_eV": -0.01, "rev-vdW-DF2_prefactor_over_the_top_at_300_°C_per_s": "1.1e+12", "log10_rate_constant_per_s": {"rev-vdW-DF2": [4.7, 6.0, 6.9], "r²SCAN+rVV10": [5.0, 6.2, 7.1], "optB88-vdW": [4.2, 5.6, 6.6], "RPBE": [2.8, 4.4, 5.6], "range": [2.2, 1.8, 1.5], "range_without_RPBE": [0.8, 0.6, 0.5]}}, "from_the_gas": {"about": "Of an ideal gas that is trapped at every collision, and then either leaves or takes this step, on 15 sites a nm².", "collisions_per_site_and_s_at_10_Pa": [7400.0, 6700.0, 6200.0], "log10_chance_per_collision": {"rev-vdW-DF2": [0.0, 0.0, 0.0], "r²SCAN+rVV10": [0.0, 0.0, 0.0], "optB88-vdW": [0.0, 0.0, 0.0], "RPBE": [0.0, 0.0, -0.1], "range": [0.0, 0.0, 0.1], "range_without_RPBE": [0.0, 0.0, 0.0]}}}, "in_rev-vdW-DF2": {"apart": {"Al(C2H5)2Cl*": "Al to 2 Al; C to 1 Al; Cl to 1 Al", "Al(C2H5)Cl*": "Al to 2 Al; Cl to 1 Al", "C2H5*": "C to 1 Al"}, "along_the_path": {"before": {"eV_against_the_top_on_the_structures_mesh": -0.05, "parting_Al1–C2_Å": 2.15, "bonded": "Al to 2 Al; C to 1 Al; Cl to 1 Al"}, "top": {"eV_against_the_top_on_the_structures_mesh": 0.0, "parting_Al1–C2_Å": 2.41, "bonded": "Al to 3 Al; C to 1 Al; Cl to 1 Al"}, "after": {"eV_against_the_top_on_the_structures_mesh": -0.31, "parting_Al1–C2_Å": 3.59, "bonded": "Al to 2 Al; C to 1 Al; Cl to 1 Al"}}, "at_the_top": {"bonds_to_the_slab_Å": {"Al1–Al(s)": [2.64, 2.92, 2.96], "C2–Al(s)": [2.14], "Cl16–Al(s)": [2.33]}, "own_bonds_Å": {"Al1–C2": 2.41, "C2–C5": 1.53, "Al1–C9": 1.98, "C9–C12": 1.54, "Al1–Cl16": 2.4}, "bader_charge_e": -1.16, "bader_charges_e": {"Al1": 1.25, "C2": -0.77, "C5": 0.03, "C9": -0.65, "C12": 0.03, "Cl16": -0.89}, "work_function_eV": {"clean": 4.22, "with_it": 4.05}, "largest_move_of_a_slab_atom_Å": 0.18, "wavenumbers_cm-1": "105i 39 55 63 74 81 85 98 165 171 195 207 225 237 281 295 355 467 581 609 872 895 927 944 981 985 1160 1164 1190 1209 1352 1360 1367 1394 1418 1430 1438 1454 2812 2860 2881 2907 2913 2945 2960 2969 2977 3018", "structure_Å": "Al1 0.00 0.00 2.17; C2 -0.25 2.39 2.29; H3 -1.05 3.10 1.97; H4 -0.86 1.77 2.98; C5 0.78 3.16 3.12; H6 0.29 3.87 3.80; H7 1.48 3.75 2.48; H8 1.41 2.49 3.72; C9 -0.43 -0.53 4.03; H10 0.01 -1.53 4.18; H11 0.10 0.14 4.74; C12 -1.93 -0.56 4.32; H13 -2.40 0.44 4.20; H14 -2.47 -1.24 3.64; H15 -2.15 -0.88 5.35; Cl16 2.37 0.36 2.32; Al(s) 0.02 2.18 0.17; Al(s) -1.55 -0.24 0.04; Al(s) 0.78 -1.80 0.00; Al(s) 2.48 0.59 0.01"}}, "notes": ["No barrier was sought between the gas and its adsorbed state."], "run_times": ["a search for a fragment's poses with the learned potential PET-MAD (100 atoms): 1,105 s on 16 vCPUs (AMD EPYC).", "a search for a step's saddles with the learned potential PET-MAD (100 atoms): 1,282 s on 16 vCPUs (Intel Xeon).", "rev-vdW-DF2 search for a saddle and its ends in our DFT code, with the learned potential PET-MAD choosing the steps, 2 runs (100 atoms): 136 to 818 s each on 16 vCPUs (AMD EPYC).", "rev-vdW-DF2 relaxation of a slab in our DFT code (84 atoms): 53 s on 16 vCPUs (Intel Xeon).", "rev-vdW-DF2 single point on a slab in our DFT code, with a search for lower electronic states, 3 runs (84 to 100 atoms): 37 to 531 s each on 16 vCPUs (AMD EPYC, Intel Xeon).", "r²SCAN+rVV10 single point on a slab in our DFT code, with a search for lower electronic states, 2 runs (84 to 100 atoms): 130 to 136 s each on 16 vCPUs (AMD EPYC).", "optB88-vdW single point on a slab in our DFT code, with a search for lower electronic states, 2 runs (84 to 100 atoms): 73 to 76 s each on 16 vCPUs (AMD EPYC, Intel Xeon).", "RPBE single point on a slab in our DFT code, with a search for lower electronic states, 2 runs (84 to 100 atoms): 44 to 90 s each on 16 vCPUs (Intel Xeon).", "searches for saddles and their ends with a learned potential, and not DFT (100 atoms): 19 s on one shared H100.", "rev-vdW-DF2 force constants of an adsorbate by finite differences in our DFT code, 3 runs (100 atoms): 497 to 542 s each on 16 vCPUs (AMD EPYC, Intel Xeon)."]}